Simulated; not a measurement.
{"series": "Loss of F from WFₙ(OH)₆₋ₙ as a radical, in the gas", "what_changes": "the number of F ligands, n", "about": "These values are gathered from the members' own records, and the series may have further members that aren't given here. A pair of members is compared in the methods that have both. The methods disagree on it if two put it in opposite orders, each by more than any stated margin, and it's otherwise too close to tell if one is within that margin. Signs are counted likewise. A percentage is null where the mean size is within the margin. Agreement between methods doesn't show that they're right.", "quantities": [{"quantity": "the reaction's enthalpy at 298 K, in kJ/mol", "methods_and_checks": ["Single points, in Gaussian bases, on PBE0-D3(BJ) structures, with shared vibrational and spin–orbit terms. CCSD(T) is in a triple-zeta basis, with MP2's correction to quadruple zeta. A member may never have been made. The check that follows covers only the members that are marked as within it. On 30 measured transition metals' bond enthalpies (nearly all to F, Cl or methyl, and none of them to Zr or Hf), ωB97M-V is off by a mean of 18 kJ/mol (4.8%), and passes the marks that were set beforehand."], "members": [{"member": "WF(OH)5", "note": "It's within the check.", "ωB97M-V": 423.6, "PBE0-D3(BJ)": 426.0, "r²SCAN-D4": 465.9, "ωB97M(2)": 432.9, "CCSD(T)": 432.2}, {"member": "WF2(OH)4", "note": "It's within the check.", "ωB97M-V": 439.7, "PBE0-D3(BJ)": 441.0, "r²SCAN-D4": 480.7, "ωB97M(2)": 446.1, "CCSD(T)": 445.2}, {"member": "WF3(OH)3", "note": "It's within the check.", "ωB97M-V": 446.1, "PBE0-D3(BJ)": 448.8, "r²SCAN-D4": 488.9, "ωB97M(2)": 454.2, "CCSD(T)": 454.8}, {"member": "WF4(OH)2", "note": "It's within the check.", "ωB97M-V": 442.4, "PBE0-D3(BJ)": 446.0, "r²SCAN-D4": 486.8, "ωB97M(2)": 451.2, "CCSD(T)": 453.0}, {"member": "WF5(OH)", "note": "It's within the check.", "ωB97M-V": 452.0, "PBE0-D3(BJ)": 454.6, "r²SCAN-D4": 494.9, "ωB97M(2)": 461.1, "CCSD(T)": 463.0}, {"member": "WF6", "note": "It's within the check. ωB97M-V is 6% from this reaction's measured enthalpy, which is 508 kJ/mol by the data of Hildenbrand, J. Chem. Phys. 62, 3074 (1975), abstract; McBride, Zehe and Gordon, NASA/TP-2002-211556, Table B1; Standard Thermodynamic Properties of Chemical Substances, CRC Handbook (2000). Either may be at fault.", "ωB97M-V": 477.9, "PBE0-D3(BJ)": 481.4, "r²SCAN-D4": 525.3, "ωB97M(2)": 490.4, "CCSD(T)": 492.6}], "agreement": {"margin": 4.0, "all methods": {"on_each_member's_sign": {"agree": 6, "disagree": 0}, "on_each_pair's_order": {"agree": 13, "disagree": 0, "too_close_to_tell": 2}}, "PBE0-D3(BJ) against ωB97M-V": {"on_each_member's_sign": {"agree": 6, "disagree": 0}, "on_each_pair's_order": {"agree": 13, "disagree": 0, "too_close_to_tell": 2}, "mean_difference": 2.68, "mean_absolute_difference_as_percent_of_the_mean_size": 0.6, "mean_absolute_difference_in_changes_between_members_as_percent_of_their_mean_size": 4.8}, "r²SCAN-D4 against ωB97M-V": {"on_each_member's_sign": {"agree": 6, "disagree": 0}, "on_each_pair's_order": {"agree": 13, "disagree": 0, "too_close_to_tell": 2}, "mean_difference": 43.5, "mean_absolute_difference_as_percent_of_the_mean_size": 9.7, "mean_absolute_difference_in_changes_between_members_as_percent_of_their_mean_size": 12.3}, "ωB97M(2) against ωB97M-V": {"on_each_member's_sign": {"agree": 6, "disagree": 0}, "on_each_pair's_order": {"agree": 13, "disagree": 0, "too_close_to_tell": 2}, "mean_difference": 9.03, "mean_absolute_difference_as_percent_of_the_mean_size": 2.0, "mean_absolute_difference_in_changes_between_members_as_percent_of_their_mean_size": 11.0}, "CCSD(T) against ωB97M-V": {"on_each_member's_sign": {"agree": 6, "disagree": 0}, "on_each_pair's_order": {"agree": 13, "disagree": 0, "too_close_to_tell": 2}, "mean_difference": 9.85, "mean_absolute_difference_as_percent_of_the_mean_size": 2.2, "mean_absolute_difference_in_changes_between_members_as_percent_of_their_mean_size": 17.7}}}, {"quantity": "the length of the bond that breaks, in Å", "methods_and_checks": ["Relaxed in PBE0-D3(BJ), in the DFT code. On 33 measured gas-phase bond lengths, PBE0-D3(BJ) is off by a mean of 0.009 Å (0.5%), and passes the marks that were set beforehand."], "members": [{"member": "WF(OH)5", "PBE0-D3(BJ)": 1.899}, {"member": "WF2(OH)4", "PBE0-D3(BJ)": 1.893}, {"member": "WF3(OH)3", "PBE0-D3(BJ)": 1.874}, {"member": "WF4(OH)2", "PBE0-D3(BJ)": 1.865}, {"member": "WF5(OH)", "PBE0-D3(BJ)": 1.85}, {"member": "WF6", "PBE0-D3(BJ)": 1.831}]}]}